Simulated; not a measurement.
{"material": "amorphous SiO₂/largely crystalline HfO₂ with an oxide layer of 50% B and 50% Dy", "family": "dipole layers between amorphous silica and largely crystalline hafnia", "design": {"dopant": "B", "codopant": "Dy", "share": 50}, "added_cations_1e14_per_cm2": {"B": 3.63, "Dy": 3.63}, "method": "Learned potentials made this structure. NEP89 quenched the two films, and PET-MAD relaxed them, and then, with every mass set to 25 u, melted the middle of the stack at 5000 K, held it at 3200 K for 4.5 ps, cooled it to 1400 K in 9 ps and then to 100 K, and relaxed it. r²SCAN in our DFT code at 500 eV (PAW, Γ point, dipole correction) then relaxed it for up to 12 steps, towards 0.12 eV/Å. Atoms tagged 0 stayed where the potentials put them, and those tagged 2 moved as one body. The undoped stacks' and crystalline oxides' values were calculated beforehand in our DFT code, with the same PAW files. A threshold shift is the vacuum step of a blank, which is the same stack with a layer of HfO₂, less this stack's. The learned potential is poor for open 4f shells, so it melted Y in place of Dy, and only the DFT relaxation tells the two apart. There Dy is trivalent, with its 4f electrons held in the core, so their levels are left out of the gap.", "check_against_measurements": "This method missed its check: for six elements, differences between mean shifts were 0.32 V off, where 0.25 was allowed and predicting no change gives 0.44. That supports a large change's direction, and not its size. The other quantities are unchecked. No measured shift was compared for B. Measured with Dy alone, in other stacks: about −0.25 V from a 1 nm cap, of which an unknown share reached the interface (Van Elshocht et al., Journal of Vacuum Science and Technology B 27, 209, 2009).", "limits": "There is no silicon channel, gate metal or fixed charge, and the layer was put at the interface by hand. The potentials have no explicit long-range electrostatics. PET-MAD's energies favour large dipoles more than r²SCAN's do, so it probably exaggerates differences between layers. The slab's free faces can set its gap. The melt's height is fixed by an assumed volume for each oxide, which the added thickness mostly repeats.", "note": "This is one small glass. Its step scatters from glass to glass by 0.6 to 1.2 V, depending on the layer, so only the mean of many is a prediction. A state's shares are as our DFT code divides it among the atoms, and another division would give other shares.", "caution": "Some of these results are doubtful; see the notes after them.", "zero_of_the_shifts": "The blank only adds HfO₂ to HfO₂, which should shift nothing, yet its vacuum step lies 0.26 ± 0.05 V from that of the stack with no layer, for an unknown cause. So the zero of these shifts is unsure by about that much, and those from the blank were mostly more negative than the measured ones.", "threshold_shift_of_all_cells_V": {"mean": -0.361, "standard_error": 0.077, "cells": 128, "mean_from_the_stack_with_no_layer": -0.097}, "r2SCAN": {"vacuum_step_hafnia_less_silica_eV": -1.467, "slab_gap_eV": 4.451, "highest_filled_state_shares": {"Si": 0.0, "O": 0.95, "Hf": 0.04, "Dy": 0.0, "B": 0.0}, "lowest_empty_state_shares": {"Si": 0.01, "O": 0.49, "Hf": 0.44, "Dy": 0.05, "B": 0.01}, "threshold_shift_V": 0.063, "largest_force_left_eV_per_angstrom": 0.361, "dopants": {"B": {"effective_coordination_number": 2.96, "oxygen_bond_angstrom": 1.372, "share_of_its_oxygens_on_Si": 0.55, "share_of_its_oxygens_on_Hf": 0.27}, "Dy": {"effective_coordination_number": 4.82, "oxygen_bond_angstrom": 2.219, "share_of_its_oxygens_on_Si": 0.4, "share_of_its_oxygens_on_Hf": 0.7}}, "Si_O_Si_bridges": 40, "oxygens_on_one_Si": 16, "O_O_bonds": 0}, "structure_from_the_learned_potentials": {"cell_angstrom": [10.5, 10.5, 29.0], "elements": "Si O Si O O Si Si O Si O O O O Si O Si O O O O Si O Si O O Si Si Si O O O O Si O O Si O O O Si O O O Si O Si O O O O O O O Si Si O O O O O O O Si Si Si O Si O O Si O O O Hf O O O Hf Hf O Hf O O O O O O O O O O Hf O O O Hf O O O Hf O O O O O Hf O O O Hf O Hf O Hf Hf O Hf O O O O O Hf Hf O Hf Hf O O O Hf O Hf Hf O O Hf O O O Hf O Hf Hf Dy O O B O O O B B Dy O O Dy Dy O B O O O O", "tags": "00001100011011111111101000011110101011010100110101001100111000000000110012211121221212212221111111212211222122122122121112221111221221122122211111111111111111111111", "positions_angstrom": [[4.75, 7.036, 8.74], [2.42, 5.132, 5.994], [0.911, 1.338, 6.259], [9.968, 1.146, 5.49], [4.269, 5.959, 17.551], [7.122, 5.468, 9.354], [4.015, 5.354, 6.372], [6.361, 6.863, 8.95], [9.177, 10.267, 5.923], [10.041, 8.137, 9.762], [5.255, 0.947, 12.0], [8.077, 5.046, 8.092], [8.661, 7.422, 16.597], [4.103, 1.121, 10.885], [5.926, 4.462, 9.926], [10.063, 8.314, 11.38], [1.842, 3.453, 13.192], [8.649, 7.897, 12.232], [4.46, 0.807, 9.34], [1.978, 8.665, 9.83], [1.87, 4.758, 9.497], [4.184, 5.686, 7.98], [3.152, 8.731, 10.976], [8.884, 2.545, 8.205], [4.571, 6.675, 5.584], [6.017, 2.934, 6.347], [1.333, 4.062, 6.587], [6.825, 0.834, 11.593], [0.304, 6.982, 11.955], [4.996, 4.793, 12.316], [3.075, 10.422, 11.181], [9.097, 10.41, 7.563], [0.725, 3.214, 12.033], [2.568, 8.235, 5.603], [3.884, 2.742, 10.932], [8.727, 3.839, 7.231], [10.489, 9.828, 11.817], [6.933, 1.145, 9.965], [7.56, 3.459, 6.142], [5.962, 5.843, 13.128], [10.188, 4.301, 6.594], [7.662, 1.834, 12.486], [1.618, 2.688, 5.753], [0.97, 7.788, 8.956], [1.265, 6.2, 9.092], [7.139, 8.445, 12.772], [4.386, 8.223, 7.68], [7.114, 9.762, 11.851], [6.209, 0.022, 7.598], [9.828, 0.733, 9.999], [0.701, 8.116, 7.421], [10.209, 9.089, 5.402], [0.959, 3.988, 10.626], [9.212, 5.87, 16.23], [6.171, 10.5, 5.968], [0.667, 1.459, 7.858], [8.25, 5.629, 10.498], [3.295, 5.03, 10.234], [4.238, 7.734, 10.171], [5.818, 1.536, 5.507], [7.659, 10.104, 5.393], [1.819, 3.884, 8.109], [4.148, 8.184, 6.057], [5.887, 1.155, 8.708], [1.2, 8.951, 6.117], [4.926, 4.071, 5.954], [9.696, 1.158, 8.449], [5.078, 9.391, 5.467], [10.249, 6.069, 14.984], [4.571, 4.235, 10.849], [1.77, 10.483, 6.128], [5.759, 2.565, 7.917], [1.898, 9.311, 18.091], [4.32, 2.396, 23.183], [0.32, 9.399, 21.595], [6.772, 4.121, 19.882], [6.99, 8.569, 14.352], [2.971, 7.557, 17.607], [6.986, 7.645, 22.08], [1.98, 0.515, 16.004], [4.323, 5.894, 23.182], [3.177, 0.646, 23.605], [9.462, 2.158, 17.622], [5.619, 7.644, 23.552], [9.768, 5.286, 17.626], [0.322, 5.898, 21.594], [5.571, 9.398, 21.596], [3.0, 8.359, 12.54], [0.367, 4.145, 23.549], [8.096, 2.395, 21.791], [8.099, 5.896, 21.789], [0.29, 5.846, 19.418], [6.67, 7.611, 20.012], [6.902, 2.353, 17.955], [4.26, 7.886, 19.132], [5.49, 5.929, 19.349], [6.817, 0.665, 19.938], [1.549, 0.66, 19.875], [8.427, 4.146, 23.602], [0.557, 1.936, 16.106], [5.568, 2.397, 21.596], [3.179, 7.646, 23.604], [9.442, 9.552, 17.593], [1.319, 7.616, 20.032], [0.317, 2.394, 21.592], [9.572, 2.394, 23.179], [3.176, 4.146, 23.607], [8.191, 4.657, 15.88], [5.618, 4.145, 23.552], [9.575, 9.395, 23.183], [6.868, 5.78, 17.907], [9.571, 5.894, 23.18], [0.37, 0.647, 23.552], [8.048, 0.599, 18.279], [1.735, 4.146, 22.079], [2.849, 9.397, 21.792], [2.758, 0.724, 18.119], [5.571, 5.895, 21.595], [4.06, 2.289, 17.777], [9.412, 4.051, 19.659], [5.492, 6.075, 14.624], [8.429, 0.648, 23.607], [4.322, 9.396, 23.181], [6.985, 0.646, 22.081], [9.619, 7.65, 18.833], [0.352, 9.362, 19.445], [8.0, 4.112, 18.179], [1.63, 3.576, 15.579], [2.846, 2.397, 21.794], [2.849, 5.895, 21.792], [5.369, 2.397, 19.379], [5.619, 0.647, 23.554], [1.735, 0.645, 22.077], [9.174, 5.773, 12.14], [1.944, 5.55, 14.333], [8.097, 9.396, 21.799], [1.737, 7.646, 22.078], [7.518, 5.205, 13.185], [8.428, 7.643, 23.606], [0.369, 7.647, 23.551], [6.984, 4.146, 22.078], [4.332, 4.18, 19.564], [5.641, 9.319, 19.498], [0.083, 2.39, 19.51], [6.14, 7.47, 16.078], [4.086, 8.491, 16.136], [0.564, 1.618, 11.841], [1.801, 4.184, 14.363], [6.163, 7.227, 12.269], [9.514, 0.571, 19.684], [6.724, 9.589, 17.817], [9.18, 8.198, 17.65], [10.465, 0.568, 11.194], [8.231, 3.142, 14.032], [9.694, 1.861, 14.785], [1.56, 7.599, 15.488], [2.741, 9.132, 14.561], [2.887, 4.193, 17.963], [4.308, 0.413, 19.378], [1.108, 6.44, 14.957], [1.655, 6.066, 17.94], [1.464, 2.333, 17.988], [1.46, 4.156, 19.875], [9.866, 3.926, 12.64]]}, "structure_after_r2SCAN": {"cell_angstrom": [10.5, 10.5, 29.0], "elements": "Si O Si O O Si Si O Si O O O O Si O Si O O O O Si O Si O O Si Si Si O O O O Si O O Si O O O Si O O O Si O Si O O O O O O O Si Si O O O O O O O Si Si Si O Si O O Si O O O Hf O O O Hf Hf O Hf O O O O O O O O O O Hf O O O Hf O O O Hf O O O O O Hf O O O Hf O Hf O Hf Hf O Hf O O O O O Hf Hf O Hf Hf O O O Hf O Hf Hf O O Hf O O O Hf O Hf Hf Dy O O B O O O B B Dy O O Dy Dy O B O O O O", "tags": "00001100011011111111101000011110101011010100110101001100111000000000110012211121221212212221111111212211222122122122121112221111221221122122211111111111111111111111", "positions_angstrom": [[4.75, 7.036, 8.74], [2.42, 5.132, 5.994], [0.911, 1.338, 6.259], [9.968, 1.146, 5.49], [4.465, 5.612, 17.291], [7.128, 5.469, 9.357], [4.015, 5.354, 6.372], [6.361, 6.863, 8.95], [9.177, 10.267, 5.923], [10.032, 8.072, 9.742], [5.387, 1.076, 11.939], [8.077, 5.046, 8.092], [8.726, 6.994, 16.217], [4.146, 1.082, 10.894], [5.93, 4.443, 9.915], [10.002, 8.235, 11.357], [1.882, 3.308, 12.961], [8.568, 7.83, 12.144], [4.486, 0.744, 9.352], [1.973, 8.715, 9.797], [1.902, 4.768, 9.469], [4.184, 5.686, 7.98], [3.149, 8.669, 10.943], [8.884, 2.545, 8.205], [4.571, 6.675, 5.584], [6.017, 2.934, 6.347], [1.333, 4.062, 6.587], [6.847, 0.57, 11.442], [0.265, 6.928, 11.952], [4.987, 4.518, 12.309], [3.23, 10.32, 11.272], [9.097, 10.41, 7.563], [0.743, 3.074, 11.837], [2.568, 8.235, 5.603], [3.816, 2.674, 10.835], [8.727, 3.839, 7.231], [10.439, 9.745, 11.78], [6.99, 1.104, 9.892], [7.56, 3.459, 6.142], [6.002, 5.565, 13.036], [10.188, 4.301, 6.594], [7.947, 1.179, 12.372], [1.618, 2.688, 5.753], [0.97, 7.788, 8.956], [1.33, 6.221, 9.086], [6.987, 8.246, 12.523], [4.386, 8.223, 7.68], [6.723, 9.453, 11.485], [6.209, 0.022, 7.598], [9.758, 0.639, 9.963], [0.701, 8.116, 7.421], [10.209, 9.089, 5.402], [0.94, 3.976, 10.514], [9.219, 5.442, 15.815], [6.171, 10.5, 5.968], [0.667, 1.459, 7.858], [8.265, 5.608, 10.496], [3.31, 5.006, 10.239], [4.223, 7.693, 10.148], [5.818, 1.536, 5.507], [7.659, 10.104, 5.393], [1.819, 3.884, 8.109], [4.148, 8.184, 6.057], [5.887, 1.155, 8.708], [1.2, 8.951, 6.117], [4.926, 4.071, 5.954], [9.696, 1.158, 8.449], [5.078, 9.391, 5.467], [10.134, 5.692, 14.462], [4.56, 4.14, 10.796], [1.77, 10.483, 6.128], [5.759, 2.565, 7.917], [1.996, 8.939, 17.596], [4.608, 1.918, 22.701], [0.608, 8.922, 21.113], [7.044, 3.584, 19.442], [6.79, 8.497, 14.086], [3.092, 7.139, 17.595], [7.274, 7.168, 21.599], [2.147, 0.207, 15.572], [4.61, 5.417, 22.7], [3.465, 0.169, 23.123], [9.703, 1.732, 17.187], [5.907, 7.167, 23.071], [9.958, 4.857, 17.122], [0.61, 5.42, 21.113], [5.858, 8.921, 21.115], [2.96, 8.153, 12.442], [0.655, 3.668, 23.068], [8.384, 1.918, 21.31], [8.386, 5.419, 21.308], [0.505, 5.347, 18.923], [6.979, 7.177, 19.521], [7.126, 1.863, 17.465], [4.494, 7.426, 18.976], [5.747, 5.459, 18.936], [7.085, 0.176, 19.465], [1.798, 0.206, 19.42], [8.714, 3.669, 23.121], [0.792, 1.678, 15.694], [5.855, 1.92, 21.114], [3.466, 7.169, 23.122], [9.604, 9.076, 17.174], [1.686, 7.165, 19.466], [0.605, 1.917, 21.11], [9.859, 1.917, 22.698], [3.463, 3.669, 23.126], [8.267, 4.16, 15.542], [5.905, 3.668, 23.07], [9.862, 8.918, 22.701], [7.116, 5.288, 17.534], [9.859, 5.417, 22.698], [0.658, 0.17, 23.07], [8.278, 0.145, 17.802], [2.023, 3.669, 21.597], [3.136, 8.92, 21.311], [2.993, 0.291, 17.654], [5.858, 5.418, 21.113], [4.31, 1.822, 17.291], [9.686, 3.616, 19.192], [5.564, 5.842, 14.525], [8.716, 0.17, 23.125], [4.61, 8.919, 22.7], [7.273, 0.169, 21.6], [9.868, 7.175, 18.393], [0.536, 8.944, 18.976], [8.226, 3.618, 17.738], [1.949, 3.32, 15.323], [3.133, 1.92, 21.312], [3.137, 5.418, 21.311], [5.607, 1.917, 18.903], [5.906, 0.17, 23.072], [2.022, 0.168, 21.596], [9.231, 5.635, 12.14], [1.96, 5.371, 14.135], [8.385, 8.919, 21.317], [2.025, 7.169, 21.597], [7.541, 4.927, 13.058], [8.716, 7.166, 23.125], [0.657, 7.17, 23.069], [7.272, 3.669, 21.597], [4.607, 3.68, 19.106], [5.888, 8.868, 19.072], [0.35, 1.946, 19.06], [6.181, 7.367, 15.836], [4.076, 8.167, 16.056], [0.693, 1.484, 11.629], [1.936, 4.003, 14.133], [6.147, 6.91, 12.114], [9.752, 0.128, 19.214], [6.899, 9.156, 17.332], [9.351, 7.723, 17.237], [10.445, 0.46, 11.122], [8.277, 2.769, 13.702], [9.967, 1.75, 14.362], [1.219, 7.407, 15.102], [2.695, 8.799, 14.464], [3.17, 3.766, 17.479], [4.544, -0.052, 18.918], [0.981, 6.22, 14.566], [1.848, 5.573, 17.458], [1.729, 1.91, 17.57], [1.731, 3.7, 19.406], [9.824, 3.694, 12.383]]}, "notes_on_the_results": {"known_limit": "Where our DFT code holds a lanthanide's 4f shell in the core, it uses pslibrary's PAW files with an added f projector. That projector was set by agreement with VASP, so a repeat in VASP isn't wholly independent. "}, "run_times": ["melt and quench of 2 cells with the learned potential PET-MAD, 64 runs (164 atoms): 2,063 to 5,415 s each on 4 vCPUs (AMD EPYC, Intel Xeon).", "r²SCAN relaxation in our DFT code, 128 runs (164 atoms): 121 to 945 s each on 16 vCPUs (AMD EPYC, Intel Xeon).", "HSE06 single point in our DFT code, 4 runs (164 atoms): 488 to 1,310 s each on 16 vCPUs (AMD EPYC, Intel Xeon)."]}